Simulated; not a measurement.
{"formula": "VPd4Pt3", "space_group": "Pmmn", "property": "Bader charges", "method": {"name": "r²SCAN, with Bader's analysis of the density", "program": "our DFT code", "known_error": "In our tests on over 100 crystals, our DFT code's and VASP's mean charges of an element differed by 0.01 e in the median, and by about 0.3 e at most, in perchlorates, where our DFT code's match a calculation with all the electrons."}, "notes": ["Sites are numbered by element in the order of the structure's list, and are given only where an element's atoms differ by 0.05 e or more.", "A Bader charge is not an oxidation state: in a salt it's usually smaller, and in an alloy it also counts how the atoms share the space.", "Our own script averages the atoms' charges, and gives any maximum of the density on a bond between two like atoms of a non-metal or metalloid to those atoms.", "Electrons between the atoms, as in an electride, count as an atom's unless the density has a maximum there.", "The values leave out spin–orbit coupling."], "caution": "The crystal's structure or ground state is in some doubt; see the notes after the results.", "values": {"mean_charges_e": {"V": 1.42, "Pd": -0.07, "Pt": -0.38}, "charges_of_unlike_sites_e": {"Pd1": 0.01, "Pd2": -0.16, "Pd3": -0.06, "Pt1": -0.32, "Pt2": -0.41}, "mean_basin_volumes_Å3": {"V": 9.2, "Pd": 14.9, "Pt": 16.4}}, "structure": {"origin_choice": 2, "cell": {"a": 3.885, "b": 7.819, "c": 7.787}, "sites": [["V", "2a", 0.25, 0.25, 0.1164], ["Pd", "2a", 0.25, 0.25, 0.6253], ["Pd", "2b", 0.25, 0.75, 0.6316], ["Pd", "4e", 0.25, 0.0013, 0.3707], ["Pt", "2b", 0.25, 0.75, 0.1181], ["Pt", "4e", 0.25, 0.5052, 0.877]], "relaxed_in": "r²SCAN", "starting_structure": "a calculated one from the Alexandria database"}, "ground_state": {"method": "r²SCAN", "program": "our DFT code", "energy_above_hull_meV_per_atom": 18, "magnetic_order": "antiferromagnetic"}, "notes_on_the_results": {"notes": ["The remaining notes are on the crystal's structure and ground state.", "The crystal lies 18 meV per atom above another structure of this formula, one from Alexandria in space group Immm.", "DFT often gives a metal weak moments that the real one lacks, so this one's may not be real."]}, "run_times": {"this_property": ["Our DFT code, r²SCAN single point with Bader charges, 2 runs (32 atoms, 200 k-points, spin-polarised): 3.9 to 5.5 min each on 16 vCPUs (Intel Xeon)."]}}